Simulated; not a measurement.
{"title": "The residual resistivity of Al8Mo3 (space group C2/m) with vacancies on sites of Mo, 6.1 for each 100 of all its sites, which is 22% of its Mo sites", "composition, at.%": {"Al": 77.4, "Mo": 22.6}, "the perfect crystal": "Al8Mo3 (space group C2/m), C2/m (12)", "series": ["The residual resistivity of Al8Mo3 (space group C2/m) with vacancies on sites of Mo", "The residual resistivity of Al8Mo3 (space group C2/m) with defects, about 6 for each 100 of all the crystal's sites", "The residual resistivity of aluminides with vacancies on sites of the other element, about 6 for each 100 of all the crystal's sites"], "method": "The Kubo–Greenwood formula, summed by our own script on the levels and velocities of plane-wave PAW DFT in VASP 6.6.1, in r²SCAN, PBEsol and LDA, all on structures that PBEsol relaxed at 400 eV on 2×2×2 k-points. Each method has one self-consistent run on each cell, on 8 other inequivalent k-points, at 400 eV, with a Gaussian smearing of 0.1 eV and the PBE PAW datasets Al and Mo. The runs have no spin, and no moments were tried. A periodic cell conducts perfectly by itself, so each one's conductivity, as a mean over directions, was summed with an added scattering rate η of 0.1 to 0.5 eV (a Lorentzian's half width), and fitted to 1/(ρ + aη) + cη. The result is the cells' mean ρ, and the extrapolation is our own. The atoms are at rest, so it leaves out phonons, as well as grain boundaries, surfaces, spin–orbit coupling and localisation beyond the cell.", "structures found by": "Three supercells of different shapes each had 144 Al and 54 Mo sites. In each, 12 random Mo atoms were taken out. Each cell was shaken and relaxed on the learned potential PET-MAD, and PBEsol then relaxed its atoms and its cell. The disorder is frozen in, and wasn't annealed. We didn't calculate whether the crystal would hold so much, or would hold it in this form, so a real film may instead have other defects, clusters or a second phase.", "our tests": "We compared about 680 of our results with about 3 defects for each 100 sites, in PBEsol, with the dilute limit by another method and program, which they needn't match exactly. In hosts with ample carriers, about 530 defects with no spin gave a median of 0.99 times that limit, with four fifths between 0.78 and 1.22 times, and all between 0.3 and 2.5. Another 70 weak scatterers, whose limit is under 5 µΩ·cm, gave 0.8 to 2.3 times, and 34 that were run with spin 0.2 to 1.9. In semimetals and other hosts with few carriers, 46 gave 0.1 to 3.3 times. That leaves out the cases that we call unresolved and ten whose guests lay in another place, and no larger amount was compared. The functionals share these errors, so their spread is no bound on them.", "lab check": "This method narrowly passed its lab check on crystals. r²SCAN (or PBEsol, for three with moments) was off by a factor of 1.32 on average, where our limit for passing is 1.35, against the measured residual resistivities of 21 crystals with 2 to 26% of vacancies or solutes. It gave 0.6 to 1.3 times the measured value, but 3.5 times for one nitride whose perfect crystal is unstable. It put in the right order all ten pairs that differ only in amount, and whose measured values differ by over 20%. None had interstitials or exchanged atoms, and none was of NiAl, TiN, Ru, Mo, Rh or Ir.", "doubts": ["Some of these results are doubtful; see the notes after them."], "results": {"r²SCAN": {"the residual resistivity, in µΩ·cm": 773, "the same from each cell alone, µΩ·cm": [729, 810, 779], "the same from η of 0.2 to 0.6 eV, µΩ·cm": 729, "the same for the perfect crystal, which should give zero, µΩ·cm": 695.0, "states at the Fermi level, per eV and atom": 0.23, "the perfect crystal's states there": 0.04}, "PBEsol": {"the residual resistivity, in µΩ·cm": 715, "the same from each cell alone, µΩ·cm": [661, 749, 734], "the same from η of 0.2 to 0.6 eV, µΩ·cm": 669, "the same for the perfect crystal, which should give zero, µΩ·cm": 862.9, "states at the Fermi level, per eV and atom": 0.25, "the perfect crystal's states there": 0.046}, "LDA": {"the residual resistivity, in µΩ·cm": 708, "the same from each cell alone, µΩ·cm": [651, 743, 731], "the same from η of 0.2 to 0.6 eV, µΩ·cm": 662, "the same for the perfect crystal, which should give zero, µΩ·cm": 860.9, "states at the Fermi level, per eV and atom": 0.25, "the perfect crystal's states there": 0.046}}, "the methods' range, as % of their mean": 9, "the resistivity over the number of defects for each 100 of all the sites, µΩ·cm": {"r²SCAN": 130, "PBEsol": 120, "LDA": 120}, "each element's rough share of the states at the Fermi level within the atoms' spheres, in r²SCAN, %": {"Al": 21, "Mo": 79}, "the relaxed cells, in PBEsol": {"density, g/cm³": 4.51, "the perfect crystal's density, g/cm³": 5.13, "swelling over the perfect crystal with as many sites, % by volume (unsure by 0.5 points or more)": -0.8, "the largest principal strain of any cell against the perfect crystal, at equal volumes, % (unsure by up to 2 points)": 3.0, "rms move of the atoms from their sites, Å": 0.13, "shortest and typical distance from an atom of the first element to the nearest of the second, Å": {"Mo–Mo": [3.23, 3.36], "Mo–Al": [2.51, 2.55], "Al–Al": [2.5, 2.65]}}, "the first cell": {"vectors, Å": [[-2.649, -8.855, -9.879], [-13.866, 5.316, 0.084], [1.967, 10.623, -9.904]], "atoms, Å": [["Al", -13.73, 3.51, -10.7], ["Al", -5.43, 12.39, -8.97], ["Al", -8.08, 12.24, -8.0], ["Al", -11.16, 3.54, -11.49], ["Al", -13.3, 3.46, -16.93], ["Al", -8.35, 3.51, -12.77], ["Al", -12.11, 3.53, -14.46], ["Al", -9.56, 3.58, -15.25], ["Al", -13.8, 0.14, -10.68], ["Al", -5.35, 8.82, -9.02], ["Al", -8.1, 8.69, -7.89], ["Al", -11.13, 0.23, -11.45], ["Al", -10.78, 8.67, -7.1], ["Al", -8.55, 0.06, -12.62], ["Al", -9.51, 8.76, -4.55], ["Al", -6.89, 8.77, -5.31], ["Al", -9.06, 1.93, -10.75], ["Al", -0.68, 10.6, -8.99], ["Al", -3.33, 10.73, -8.26], ["Al", -6.53, 1.59, -11.7], ["Al", -6.05, 10.55, -7.19], ["Al", -3.84, 1.64, -12.71], ["Al", -7.55, 1.73, -14.5], ["Al", -5.01, 1.7, -15.25], ["Al", -13.82, -3.52, -10.68], ["Al", -5.4, 5.18, -9.02], ["Al", -8.06, 5.29, -8.11], ["Al", -11.16, -3.51, -11.52], ["Al", -10.47, 5.51, -6.9], ["Al", -8.43, -3.48, -12.51], ["Al", -9.58, 5.34, -4.37], ["Al", -7.05, 5.37, -5.25], ["Al", -9.23, -1.68, -10.71], ["Al", -0.75, 7.05, -9.0], ["Al", -3.38, 7.04, -8.16], ["Al", -6.52, -1.45, -11.69], ["Al", -6.04, 7.05, -7.24], ["Al", -3.89, -1.68, -12.69], ["Al", -4.92, 7.06, -4.55], ["Al", -2.37, 7.05, -5.37], ["Al", -4.5, 0.03, -10.69], ["Al", -12.56, 5.32, -18.79], ["Al", 1.31, 8.69, -8.25], ["Al", -1.88, -0.06, -11.68], ["Al", -4.13, -0.02, -17.02], ["Al", -13.04, 5.25, -12.66], ["Al", -2.79, -0.03, -14.5], ["Al", -14.17, 5.33, -15.23], ["Al", -9.14, 12.36, -10.69], ["Al", -5.44, 1.82, -8.99], ["Al", -8.03, 1.85, -8.2], ["Al", -8.5, 1.77, -1.65], ["Al", -10.8, 1.84, -6.94], ["Al", -5.84, 1.8, -2.77], ["Al", -9.58, 1.77, -4.43], ["Al", -7.04, 1.79, -5.26], ["Al", -9.21, -5.31, -10.73], ["Al", -0.69, 3.45, -8.98], ["Al", -3.4, 3.48, -8.13], ["Al", -6.57, -5.38, -11.51], ["Al", -6.16, 3.54, -6.99], ["Al", -3.86, -5.26, -12.57], ["Al", -4.94, 3.62, -4.47], ["Al", -2.39, 3.56, -5.33], ["Al", -9.07, 5.12, -10.76], ["Al", -5.32, -5.26, -8.97], ["Al", -6.0, 5.23, -18.12], ["Al", -6.5, 5.29, -11.72], ["Al", -8.77, 5.35, -17.07], ["Al", -3.84, 5.34, -12.69], ["Al", -7.53, 5.35, -14.48], ["Al", -5.01, 5.34, -15.26], ["Al", -4.61, -3.45, -10.78], ["Al", -9.96, 10.55, -8.93], ["Al", -12.55, 10.68, -8.13], ["Al", -1.92, -3.45, -11.64], ["Al", -1.48, 5.26, -7.17], ["Al", -13.04, 1.79, -12.75], ["Al", -0.36, 5.3, -4.55], ["Al", -11.72, 10.53, -5.31], ["Al", -9.19, 8.8, -10.72], ["Al", -5.37, -1.74, -8.95], ["Al", -7.99, -1.56, -8.23], ["Al", -6.49, 8.66, -11.76], ["Al", -10.61, -1.7, -7.18], ["Al", -3.82, 8.81, -12.6], ["Al", -7.62, 8.87, -14.43], ["Al", -7.03, -1.77, -5.3], ["Al", -4.61, 10.6, -10.78], ["Al", -0.79, -0.02, -9.07], ["Al", -3.42, 0.06, -8.08], ["Al", -3.93, 0.14, -1.63], ["Al", -6.14, 0.06, -7.05], ["Al", -1.17, 0.0, -2.73], ["Al", -5.0, -0.02, -4.48], ["Al", -2.51, 0.03, -5.27], ["Al", -4.53, -7.07, -10.75], ["Al", -9.96, 6.95, -9.05], ["Al", -12.63, 6.75, -7.94], ["Al", -15.79, -1.73, -11.53], ["Al", -1.45, 1.71, -7.06], ["Al", -13.08, -1.69, -12.5], ["Al", -0.38, 1.82, -4.48], ["Al", -11.78, 7.05, -5.19], ["Al", -4.56, 3.46, -10.88], ["Al", -14.6, -1.69, -8.98], ["Al", -1.41, 3.57, -18.03], ["Al", -1.93, 3.49, -11.7], ["Al", -4.09, 3.54, -16.98], ["Al", -13.02, 8.81, -12.57], ["Al", -3.01, 3.5, -14.42], ["Al", -0.5, 3.52, -15.22], ["Al", -4.55, 7.01, -10.71], ["Al", -14.58, 1.88, -8.81], ["Al", -3.35, -3.5, -8.06], ["Al", -1.91, 7.05, -11.65], ["Al", -6.14, -3.5, -7.1], ["Al", 0.77, 7.07, -12.69], ["Al", -2.82, 7.09, -14.45], ["Al", -2.28, -3.51, -5.34], ["Al", 0.01, 8.84, -10.8], ["Al", -10.15, 3.6, -8.86], ["Al", -12.61, 3.84, -7.85], ["Al", -11.2, 14.02, -11.43], ["Al", -1.47, -1.65, -7.04], ["Al", -10.43, 3.54, -2.62], ["Al", -14.13, 3.61, -4.42], ["Al", -11.6, 3.59, -5.19], ["Al", -13.78, 7.04, -10.72], ["Al", -9.95, -3.51, -8.96], ["Al", -10.7, 7.29, -17.83], ["Al", -11.15, 6.88, -11.49], ["Al", -13.36, 7.13, -17.0], ["Al", -8.55, 7.03, -12.53], ["Al", -12.14, 7.1, -14.4], ["Al", -9.58, 7.09, -15.18], ["Al", 0.05, 5.25, -10.78], ["Al", -10.03, 0.19, -8.95], ["Al", -12.64, 0.07, -7.99], ["Al", -11.18, 10.68, -11.45], ["Al", -15.31, -0.03, -7.0], ["Al", -8.44, 10.58, -12.54], ["Al", -12.18, 10.59, -14.34], ["Al", -11.62, -0.01, -5.22], ["Mo", -14.94, 3.52, -13.3], ["Mo", -6.85, 3.53, -16.42], ["Mo", -11.9, 8.76, -9.79], ["Mo", -15.0, 0.03, -13.16], ["Mo", -4.17, 8.84, -6.54], ["Mo", -7.26, 10.52, -9.84], ["Mo", -10.35, 1.78, -13.32], ["Mo", -2.18, 1.73, -16.44], ["Mo", -12.34, 5.3, -3.22], ["Mo", -4.22, 5.3, -6.51], ["Mo", -7.23, 7.04, -9.9], ["Mo", -10.39, -1.71, -13.16], ["Mo", 0.41, 7.04, -6.53], ["Mo", -2.65, 8.84, -9.91], ["Mo", -11.44, 5.34, -16.39], ["Mo", -12.32, 1.76, -3.27], ["Mo", -4.26, 1.79, -6.41], ["Mo", -7.73, 3.58, -3.29], ["Mo", 0.42, 3.51, -6.53], ["Mo", -9.95, 5.35, -19.66], ["Mo", -10.32, 5.27, -13.3], ["Mo", -2.22, 5.33, -16.39], ["Mo", -2.64, 5.26, -9.9], ["Mo", -5.78, -3.5, -13.21], ["Mo", -11.91, -1.7, -9.81], ["Mo", -10.36, 8.82, -13.18], ["Mo", -4.23, -1.74, -6.46], ["Mo", -7.72, -0.01, -3.3], ["Mo", -2.62, 1.75, -9.93], ["Mo", -3.08, 1.8, -3.35], ["Mo", -5.66, 3.49, -13.34], ["Mo", -7.27, -3.47, -9.89], ["Mo", -13.49, 1.83, -6.36], ["Mo", -2.68, -1.74, -9.82], ["Mo", -3.11, -1.74, -3.33], ["Mo", -8.84, 3.55, -6.39], ["Mo", -14.54, 7.08, -19.68], ["Mo", -1.07, 1.73, -13.31], ["Mo", -6.83, 7.12, -16.43], ["Mo", -2.65, -5.26, -9.87], ["Mo", -1.1, 5.28, -13.28], ["Mo", -8.85, 0.04, -6.44]]}, "notes_on_the_results": {"doubts": ["Above about 300 µΩ·cm, localisation and the functionals' too small gaps matter, so the true value may be far higher.", "The perfect crystal should give zero, but gives 700 µΩ·cm in r²SCAN, 860 µΩ·cm in PBEsol and 860 µΩ·cm in LDA, as the fit can take low transitions between a crystal's own bands for scattering. But these cells' spectrum in PBEsol is flat on average up to 0.3 eV, and each method's value is within 10% of what its lowest 0.05 eV gives with no fit, so the fit probably doesn't err so here.", "The perfect crystal has few or slow carriers, which so few k-points sample poorly, so with few or weak defects the value may be off severalfold."]}, "run_times": ["relaxations with the learned potential PET-MAD, and not DFT, 4 runs (186 to 198 atoms): 38 to 109 s each on 4 vCPUs (AMD EPYC).", "PBEsol relaxation, in VASP, 4 runs (186 to 198 atoms): 926 to 1,218 s each on 32 vCPUs (AMD EPYC, Intel Xeon).", "r²SCAN single point with optical matrix elements, in VASP, 6 runs (186 to 198 atoms): 1,220 to 1,552 s each on 32 vCPUs (AMD EPYC, Intel Xeon).", "PBEsol single point with optical matrix elements, in VASP, 6 runs (186 to 198 atoms): 520 to 934 s each on 32 vCPUs (AMD EPYC, Intel Xeon).", "LDA single point with optical matrix elements, in VASP, 6 runs (186 to 198 atoms): 703 to 1,240 s each on 32 vCPUs (AMD EPYC, Intel Xeon)."]}